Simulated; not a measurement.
{"formula": "Nb6C5", "space_group": "C2/m", "property": "dilute substitutional solute", "of": {"solute": "Ga"}, "method": {"name": "r²SCAN supercell, relaxed in a fixed cell and corrected for its strain", "program": "dft", "known_error": "In pure non-magnetic metals, plain r²SCAN missed 22 measured heats of solution by 0.13 eV on average and up to 0.5, 32 changes of volume by 0.6 Å³ and up to 3.8, with transition metals' the worst, and 18 bindings with a vacancy by 0.07 eV and up to 0.2, and all three heats at saturation were 0.3 to 0.7 eV too high; no compound was checked."}, "notes": ["One atom of Ga took the place of one of C or Nb in a supercell of 66 atoms that repeats every 9.5 Å, and the atoms were relaxed in the fixed cell. Each of five unlike sites was calculated.", "An element's sites are numbered in the order in which the structure lists them."], "structure": {"cell": {"a": 5.491, "b": 9.49, "c": 5.48, "beta": 109.68}, "sites": [["Nb", "4i", 0.2356, 0, 0.7645], ["Nb", "8j", 0.2405, 0.1766, 0.2465], ["C", "2a", 0, 0, 0], ["C", "4g", 0, 0.3331, 0], ["C", "4h", 0, 0.1647, 0.5]], "relaxed_in": "r²SCAN", "starting_structure": "a measured one from the Crystallography Open Database"}, "values": {"replaces": "C", "site": ["C", "2a", 0, 0, 0], "heat_of_solution_from_its_element_eV": 2.53, "chemical_potential_of_the_replaced_atom_for_that_heat_from_its_element_eV": -1.19, "replaces_at_saturation": "Nb", "site_at_saturation": ["Nb", "8j", 0.2405, 0.1766, 0.2465], "heat_of_solution_at_saturation_eV": 2.79, "change_of_volume_Å3_per_solute_atom": 10.6}, "ground_state": {"method": "r²SCAN", "program": "dft", "energy_above_hull_meV_per_atom": 0, "magnetic_order": "none"}, "notes_on_the_results": {"notes": ["Its heat of solution on C1 is 2.53 eV, counted from α-Ga (space group Cmce). That is for the growth of the host that favours the solute most, with a chemical potential, counted from the element at 0 K, of −1.19 eV for C, in equilibrium with solid Nb₂C from the Materials Project. The heat would be 2.57 eV on C2, 2.76 eV on Nb2, 2.82 eV on Nb1 and 2.86 eV on C3, in the growth that favours each. So those differences needn't be site preferences. The Ga prefers the site of C1 to that of Nb2 by 1.22 eV where the host is grown poorest in C, and the site of Nb2 to that of C1 by 0.96 eV where it is poorest in Nb. At saturation the heat on Nb2 is 2.79 eV, with chemical potentials, counted from the elements at 0 K, of −0.04 eV for Ga and −1.28 eV for Nb, in equilibrium with elemental C and solid NbGa₃ from the Materials Project. The higher the heat at saturation, the less dissolves.", "With the Ga on C1, relaxing moves the nearest atoms: 6 Nb by 0.16 to 0.27 Å outwards. The Ga stays on the site, and as nearest neighbours has 6 Nb at 2.38 to 2.44 Å. By the cell's stress and the host's bulk modulus, each atom of Ga would swell the crystal by 10.6 Å³, or 87% of a mean atom's volume. For the fixed cell's strain, 0.08 eV has been taken off its energy there. For a large misfit, larger cells changed the heats by up to 0.2 eV in our three tests, and may change them by more. This state has no moments, and no run started with one on the solute.", "On C2 the Ga would change the volume by +11.2 Å³, and has 6 Nb at 2.40 to 2.44 Å. On Nb2 it would change the volume by −0.5 Å³, ends 0.52 Å off the site, and has 4 C at 2.22 to 2.32 Å. On Nb1 it would change the volume by −1.5 Å³, and has 5 C at 2.22 to 2.29 Å. On C3 it would change the volume by +12.1 Å³, and has 6 Nb at 2.41 Å.", "No site between the atoms was calculated. Each cell was relaxed again after the Ga had been pushed 0.3 Å off its place, so that no symmetry could hold it. That gained no more than 0.02 eV. A lower form may still have been missed. Zero-point motion and the entropy of vibrations are left out."]}, "run_times": {"this_property": ["Choice of a supercell: 2 s on 16 vCPUs (AMD EPYC).", "r²SCAN single point, 13 runs: from 12 s (11 atoms, 1,080 k-points) to 3.6 min (66 atoms, 180 k-points) on 16 vCPUs (AMD EPYC), summing to 17 min.", "r²SCAN relaxation in a fixed cell, 15 runs (66 atoms, 3×3×3 k-mesh): from 22 s (4 steps) to 93 s (8 steps) on 16 vCPUs (AMD EPYC), summing to 14 min.", "Together these used 8.2 vCPU-hours.", "Its runs, timed or not, include those on the perfect crystal, but not any shared ones behind its elements' energies and its competing phases."]}}